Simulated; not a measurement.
{"formula": "CrMnFe2", "space_group": "F-43m", "property": "optical response and colour of a metal", "method": {"name": "r²SCAN", "program": "dft", "known_error": "In our tests on 21 metals, its reflectance near 633 nm missed the measured one by 4 percentage points in the median, but by 19 to 28 in copper, TiN and AuAl₂, and in an earlier test by 38 in VN."}, "notes": ["The spectrum is that of independent particles, without local fields or spin–orbit coupling. The free electrons' damping isn't calculated, but taken as 0.1 eV. The transitions between bands are smeared by 0.1 eV, and their lifetimes, which would smooth peaks and dips, are left out.", "A reflectance is a flat surface's at normal incidence, and the colour is that of its mirror reflection in daylight. They and ε are means over polarisations. The film is free-standing and has that mean ε, and the sunlight is AM1.5G. The sphere is far smaller than the wavelength, and a value for a range is a mean over photon energy. The dip is the lowest clear local minimum from 390 to 750 nm, and its place is only rough.", "These are the figures of the magnetic order that is given, and can change much with that order. The plasma energy and colour can be far off if the moments are false.", "The lowest plasmon is taken as the first energy at which ε₁ rises through zero with an ε₂ under 2, or under 5 if that zero is sharp. The strongest peak of energy loss can lie far higher. Over 8 eV ε₁ often grazes zero, so the plasmon can be many eV wide, and another zero could have counted. Its energy hasn't been tested against measurement.", "The remaining notes are on the crystal's structure and ground state.", "r²SCAN puts the magnetic metals Cr, Fe and Co too low in energy beside many of their compounds, so one that has been made can seem unstable, most of all where that element is among its competing phases.", "r²SCAN can give a metal moments that are too large, or that the real one lacks, and can choose the wrong order."], "structure": {"cell": {"a": 5.83}, "sites": [["Cr", "4a", 0, 0, 0], ["Mn", "4c", 0.25, 0.25, 0.25], ["Fe", "4b", 0.5, 0.5, 0.5], ["Fe", "4d", 0.75, 0.75, 0.75]], "relaxed_in": "r²SCAN", "starting_structure": "a calculated one from the Open Quantum Materials Database"}, "values": {"unscreened_plasma_energy_of_free_electrons_eV": 3.53, "lowest_plasmon_eV": 14.72, "interband_onset_eV": null, "reflectance_percent": {"450 nm": 57, "550 nm": 54, "633 nm": 62, "650 nm": 62}, "permittivity_at_633_nm": {"ε1": -4.4, "ε2": 28}, "dip_in_reflectance": {"wavelength_nm": 540, "reflectance_percent": 54}, "interband_ε2": {"0.5 eV": 44, "0.75 eV": 40, "1 eV": 47, "1.25 eV": 44, "1.5 eV": 37, "2 eV": 26, "3 eV": 21, "5 eV": 8.4}, "plasmonic_quality_−ε1/ε2_at_633_nm": 0.16, "colour_CIELAB": {"L*": 80, "a*": 5, "b*": -1, "C*": 5}, "sunlight_absorbed_by_an_opaque_piece_percent": 39, "daylight_through_a_10_nm_film_percent": 19, "absorption_of_a_small_sphere_in_water_um2_per_um3": {"400 to 700 nm": 11, "700 to 1350 nm": 3.5}, "mean_interband_ε2_from_800_to_2500_nm": 42}, "ground_state": {"method": "r²SCAN", "program": "dft", "energy_above_hull_meV_per_atom": 77, "magnetic_order": "ferrimagnetic"}, "notes_on_the_results": {"notes": ["The mean ε₁ first rises through zero at 0.59 eV, but with an ε₂ of 45 that is too damped to count as a plasmon. The lowest zero that is sharp, or has little loss, is the plasmon at 14.72 eV.", "Up to 8 eV, the mean ε₂ of the transitions between bands has a local peak of 52 at 0.9 eV. It is already over 1 at 0.3 eV, the lowest energy that is looked at, so no onset is given. A clear window, in which it stays under 1 just above the plasmon, is looked for only where the plasmon lies under 5 eV.", "The absorption of a small sphere of it in water has no strong, clear peak between 0.5 and 5 eV, but rises to 63 μm² per μm³ by 5 eV. The sphere's plasmon needs ε₁ near −3.5 and a small ε₂."]}, "run_times": {"this_property": ["r²SCAN single point with independent-particle optics (4 atoms, 16×16×16 k-mesh, 72 bands, k·p interpolation between the k-points, spin-polarised): 1.8 min on 4 vCPUs (AMD EPYC)."]}}